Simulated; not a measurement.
{"material": "amorphous SiO₂/largely crystalline HfO₂ with an oxide layer of 50% Gd and 50% Nb", "family": "dipole layers between amorphous silica and largely crystalline hafnia", "design": {"dopant": "Nb", "codopant": "Gd", "share": 50}, "added_cations_1e14_per_cm2": {"Gd": 3.63, "Nb": 3.63}, "method": "Learned potentials made this structure. NEP89 quenched the two films, and PET-MAD relaxed them, and then, with every mass set to 25 u, melted the middle of the stack at 5000 K, held it at 3200 K for 4.5 ps, cooled it to 1400 K in 9 ps and then to 100 K, and relaxed it. r²SCAN in VASP at 420 eV (PAW, Γ point, dipole correction) then relaxed it for up to 12 steps, towards 0.12 eV/Å. Atoms tagged 0 stayed where the potentials put them, and those tagged 2 moved as one body. A threshold shift is the vacuum step of a blank, which is the same stack with a layer of HfO₂, less this stack's. The learned potential is poor for open 4f shells, so it melted Y in place of Gd, and only the DFT relaxation tells the two apart. There Gd is trivalent, with its 4f electrons held in the core, so their levels are left out of the gap. Our DFT code has no PAW file of Eu, Gd or Yb with 4f in the core, so VASP calculated these cells. The undoped ones are our DFT code's.", "check_against_measurements": "This method missed its check: for six elements, differences between mean shifts were 0.32 V off, where 0.25 was allowed and predicting no change gives 0.44. That supports a large change's direction, and not its size. The other quantities are unchecked. Measured with Gd alone, in other stacks: about −0.35 V from a cap of unknown dose, though +0.11 V without the gate's silicon overlayer (Caraveo-Frescas et al., Applied Physics Letters, 2012). No measured shift was compared for Nb.", "limits": "There is no silicon channel, gate metal or fixed charge, and the layer was put at the interface by hand. The potentials have no explicit long-range electrostatics. PET-MAD's energies favour large dipoles more than r²SCAN's do, so it probably exaggerates differences between layers. The slab's free faces can set its gap. The melt's height is fixed by an assumed volume for each oxide, which the added thickness mostly repeats.", "note": "This is one small glass. Its step scatters from glass to glass by 0.6 to 1.2 V, depending on the layer, so only the mean of many is a prediction. A state's shares are of its weight inside VASP's PAW spheres, and another division would give other shares.", "zero_of_the_shifts": "The blank only adds HfO₂ to HfO₂, which should shift nothing, yet its vacuum step lies 0.26 ± 0.05 V from that of the stack with no layer, for an unknown cause. So the zero of these shifts is unsure by about that much, and those from the blank were mostly more negative than the measured ones. This layer's mean shift is negative from the blank and positive from the stack with no layer, so the calculation doesn't show which way it moves a threshold.", "threshold_shift_of_all_cells_V": {"mean": -0.213, "standard_error": 0.074, "cells": 127, "mean_from_the_stack_with_no_layer": 0.05}, "r2SCAN": {"vacuum_step_hafnia_less_silica_eV": -2.812, "slab_gap_eV": 2.278, "highest_filled_state_shares": {"O": 0.99, "Si": 0.01, "Hf": 0.0, "Nb": 0.0, "Gd": 0.0}, "lowest_empty_state_shares": {"O": 0.19, "Si": 0.01, "Hf": 0.01, "Nb": 0.79, "Gd": 0.01}, "threshold_shift_V": 1.109, "largest_force_left_eV_per_angstrom": 0.163, "dopants": {"Gd": {"effective_coordination_number": 5.13, "oxygen_bond_angstrom": 2.276, "share_of_its_oxygens_on_Si": 0.5, "share_of_its_oxygens_on_Hf": 0.5}, "Nb": {"effective_coordination_number": 4.91, "oxygen_bond_angstrom": 1.972, "share_of_its_oxygens_on_Si": 0.44, "share_of_its_oxygens_on_Hf": 0.31}}, "Si_O_Si_bridges": 41, "oxygens_on_one_Si": 15, "O_O_bonds": 0}, "structure_from_the_learned_potentials": {"cell_angstrom": [10.5, 10.5, 30.0], "elements": "O O O O O Si Si Si Si O Si Si O O O O O O O O Si Si O O Si Si O O O O Si O O Si Si O O Si O O Si Si Si Si O Si O O O O O O Si Si O O O Si O O O O O Si O O O O O Si O O Hf O Hf Hf Hf Hf O O O O O O O O O O O Hf O O O O O O O O O O O O O O Hf Hf Hf O O O O O Hf Hf Hf O O O O O Hf Hf Hf Hf Hf Hf O Hf O Hf Hf O O O O O Hf Hf O O Hf O O O Nb Nb O O Nb O Nb Gd Gd O O Gd O O O O O O Gd O O O O O", "tags": "011010011110010011100101011000111100001111111011100001110000000000111001221111211121211221222121121212211212212121211212122122221122111121222112111111111111111111111111", "positions_angstrom": [[1.5, 6.109, 8.835], [9.765, 4.135, 14.201], [10.46, 1.849, 12.026], [9.453, 1.032, 5.508], [7.849, 7.68, 12.497], [4.208, 8.184, 6.513], [9.647, 2.476, 6.303], [0.711, 9.959, 15.519], [0.701, 7.63, 12.055], [3.848, 9.474, 10.859], [7.911, 4.56, 9.826], [3.072, 6.487, 8.701], [7.533, 4.379, 8.204], [9.202, 5.697, 9.531], [8.498, 3.562, 5.889], [2.8, 2.696, 7.827], [2.165, 1.324, 10.088], [4.207, 5.219, 15.389], [5.227, 7.539, 11.944], [9.347, 2.106, 7.866], [7.524, 4.675, 6.618], [0.33, 5.378, 14.308], [7.769, 8.031, 7.946], [6.251, 5.928, 13.529], [6.704, 9.218, 7.976], [10.467, 6.577, 9.16], [10.22, 5.966, 15.728], [3.265, 4.152, 5.743], [8.193, 6.123, 6.233], [9.105, 8.671, 5.706], [2.938, 4.163, 15.306], [3.642, 2.774, 14.71], [9.163, 0.755, 10.027], [6.424, 2.272, 11.483], [9.963, 10.041, 6.019], [0.976, 9.902, 5.5], [5.645, 8.907, 6.791], [2.952, 1.328, 8.692], [5.9, 0.771, 11.089], [3.329, 0.984, 12.881], [4.435, 1.799, 13.64], [3.778, 7.896, 11.305], [9.232, 2.068, 11.013], [6.627, 6.661, 12.072], [10.008, 8.846, 15.34], [2.338, 2.895, 6.27], [7.954, 1.998, 12.104], [3.606, 6.758, 10.194], [7.084, 5.695, 10.878], [3.351, 7.867, 7.866], [0.69, 3.065, 6.138], [9.98, 10.101, 7.641], [4.397, 5.188, 6.381], [5.049, 10.325, 10.104], [5.949, 9.168, 9.419], [6.541, 4.977, 18.958], [5.934, 4.643, 6.178], [2.359, 10.478, 6.115], [3.961, 5.355, 7.949], [3.424, 9.337, 5.693], [2.252, 0.192, 7.747], [2.692, 1.472, 5.52], [4.458, 0.77, 8.955], [8.807, 7.499, 6.84], [10.143, 7.243, 7.703], [4.354, 6.725, 5.766], [0.271, 7.499, 10.512], [9.114, 3.493, 10.336], [6.631, 3.338, 10.328], [9.003, 0.622, 8.423], [7.481, 0.161, 7.993], [2.339, 7.932, 12.156], [4.042, 5.012, 24.071], [5.192, 3.26, 24.496], [8.561, 8.416, 20.275], [5.658, 3.042, 19.028], [0.303, 3.241, 19.01], [0.5, 10.297, 18.964], [10.442, 3.27, 24.5], [9.814, 1.465, 18.864], [9.298, 6.484, 19.945], [9.389, 3.402, 20.435], [2.75, 3.268, 24.447], [1.395, 4.992, 18.902], [5.512, 5.012, 22.682], [7.076, 1.573, 18.836], [1.665, 6.867, 20.869], [5.511, 8.513, 22.68], [10.438, 10.269, 24.495], [6.05, 10.24, 18.805], [7.996, 10.268, 24.446], [8.038, 8.517, 22.488], [5.513, 1.515, 22.677], [4.61, 1.056, 19.528], [2.747, 10.265, 24.443], [1.539, 3.235, 20.844], [1.889, 1.725, 18.75], [2.791, 1.52, 22.488], [0.603, 0.603, 14.386], [2.789, 8.519, 22.483], [6.996, 10.264, 16.888], [5.189, 10.264, 24.493], [5.186, 6.762, 24.495], [7.196, 8.413, 18.798], [5.768, 6.95, 19.108], [1.377, 10.27, 22.97], [2.99, 1.694, 20.418], [8.04, 5.016, 22.49], [10.438, 6.766, 24.496], [2.136, 6.764, 16.798], [7.995, 6.77, 24.446], [4.585, 8.155, 15.12], [6.63, 3.264, 22.97], [8.368, 1.451, 20.384], [1.38, 3.27, 22.972], [4.825, 8.8, 19.715], [6.906, 6.772, 20.879], [8.041, 1.519, 22.489], [7.003, 10.278, 20.719], [7.999, 3.268, 24.447], [2.66, 5.068, 20.395], [4.039, 8.513, 24.068], [9.29, 8.517, 24.074], [8.059, 4.975, 20.388], [6.626, 6.764, 22.971], [9.293, 5.016, 24.074], [2.745, 6.769, 24.439], [4.045, 1.514, 24.071], [4.017, 3.519, 20.167], [8.706, 4.418, 16.062], [6.628, 10.265, 22.97], [0.261, 8.519, 22.684], [1.923, 10.262, 20.672], [6.875, 3.181, 20.881], [9.57, 10.205, 20.582], [1.868, 4.864, 14.304], [9.293, 1.519, 24.075], [2.98, 8.38, 20.338], [0.263, 1.523, 22.684], [2.79, 5.014, 22.486], [1.375, 6.768, 22.967], [10.418, 8.952, 12.63], [4.003, 6.476, 19.957], [0.261, 5.018, 22.682], [5.666, 6.41, 15.252], [3.222, 8.164, 16.745], [9.515, 4.445, 17.901], [2.198, 9.24, 15.509], [5.886, 9.738, 15.587], [2.322, 8.807, 18.459], [8.732, 8.732, 13.853], [1.609, 0.386, 11.903], [3.124, 1.594, 16.814], [0.748, 0.171, 16.972], [4.799, 2.717, 17.356], [9.313, 1.863, 14.024], [4.53, 9.965, 17.061], [2.159, 3.544, 16.564], [7.051, 5.554, 16.146], [10.039, 8.573, 18.712], [5.474, 2.674, 12.758], [7.086, 8.21, 15.021], [0.167, 6.549, 17.94], [4.949, 7.122, 17.269], [0.236, 6.432, 13.067], [8.324, 2.593, 15.778], [8.12, 10.381, 13.828], [5.286, 0.743, 14.613]]}, "structure_after_r2SCAN": {"cell_angstrom": [10.5, 10.5, 30.0], "elements": "O O O O O Si Si Si Si O Si Si O O O O O O O O Si Si O O Si Si O O O O Si O O Si Si O O Si O O Si Si Si Si O Si O O O O O O Si Si O O O Si O O O O O Si O O O O O Si O O Hf O Hf Hf Hf Hf O O O O O O O O O O O Hf O O O O O O O O O O O O O O Hf Hf Hf O O O O O Hf Hf Hf O O O O O Hf Hf Hf Hf Hf Hf O Hf O Hf Hf O O O O O Hf Hf O O Hf O O O Nb Nb O O Nb O Nb Gd Gd O O Gd O O O O O O Gd O O O O O", "tags": "011010011110010011100101011000111100001111111011100001110000000000111001221111211121211221222121121212211212212121211212122122221122111121222112111111111111111111111111", "positions_angstrom": [[1.5, 6.109, 8.835], [10.124, 4.057, 14.227], [10.605, 1.801, 12.002], [9.453, 1.032, 5.508], [8.043, 7.704, 12.457], [4.208, 8.184, 6.513], [9.647, 2.476, 6.303], [1.138, 9.949, 15.437], [0.873, 7.58, 12.001], [3.93, 9.486, 10.889], [7.995, 4.529, 9.804], [3.072, 6.487, 8.701], [7.533, 4.379, 8.204], [9.268, 5.657, 9.517], [8.498, 3.562, 5.889], [2.8, 2.696, 7.827], [2.2, 1.339, 10.099], [4.54, 5.146, 15.436], [5.385, 7.546, 11.891], [9.347, 2.106, 7.866], [7.524, 4.675, 6.618], [0.66, 5.331, 14.263], [7.769, 8.031, 7.946], [6.489, 5.942, 13.476], [6.704, 9.218, 7.976], [10.484, 6.578, 9.142], [10.633, 5.949, 15.691], [3.265, 4.152, 5.743], [8.193, 6.123, 6.233], [9.105, 8.671, 5.706], [3.24, 4.136, 15.343], [3.909, 2.76, 14.702], [9.221, 0.731, 10.021], [6.592, 2.241, 11.476], [9.963, 10.041, 6.019], [0.976, 9.902, 5.5], [5.645, 8.907, 6.791], [2.952, 1.328, 8.692], [6.0, 0.776, 11.06], [3.58, 0.974, 12.861], [4.685, 1.777, 13.626], [3.921, 7.886, 11.277], [9.372, 2.038, 10.997], [6.796, 6.686, 12.024], [10.444, 8.824, 15.286], [2.338, 2.895, 6.27], [8.106, 1.924, 12.113], [3.671, 6.762, 10.172], [7.198, 5.692, 10.85], [3.351, 7.867, 7.866], [0.69, 3.065, 6.138], [9.98, 10.101, 7.641], [4.397, 5.188, 6.381], [5.103, 10.35, 10.093], [5.966, 9.162, 9.423], [7.37, 4.946, 18.792], [5.934, 4.643, 6.178], [2.359, 10.478, 6.115], [3.961, 5.355, 7.949], [3.424, 9.337, 5.693], [2.252, 0.192, 7.747], [2.692, 1.472, 5.52], [4.458, 0.77, 8.955], [8.807, 7.499, 6.84], [10.143, 7.243, 7.703], [4.354, 6.725, 5.766], [0.326, 7.488, 10.501], [9.218, 3.47, 10.343], [6.767, 3.323, 10.342], [9.003, 0.622, 8.423], [7.481, 0.161, 7.993], [2.492, 7.888, 12.15], [4.959, 4.986, 23.902], [6.109, 3.235, 24.327], [9.348, 8.436, 20.132], [6.471, 3.01, 18.877], [1.174, 3.229, 18.8], [1.275, 10.292, 18.871], [11.359, 3.244, 24.331], [10.632, 1.486, 18.741], [10.108, 6.509, 19.881], [10.268, 3.386, 20.298], [3.667, 3.242, 24.278], [2.155, 5.021, 18.808], [6.43, 4.986, 22.513], [7.878, 1.534, 18.707], [2.522, 6.844, 20.735], [6.429, 8.488, 22.51], [11.356, 10.244, 24.326], [6.839, 10.203, 18.706], [8.914, 10.242, 24.276], [8.956, 8.492, 22.319], [6.43, 1.489, 22.508], [5.454, 1.047, 19.418], [3.665, 10.239, 24.273], [2.4, 3.205, 20.672], [2.69, 1.614, 18.632], [3.709, 1.494, 22.318], [0.888, 0.558, 14.287], [3.707, 8.493, 22.314], [7.621, 10.239, 16.758], [6.106, 10.238, 24.323], [6.104, 6.736, 24.326], [7.976, 8.376, 18.641], [6.569, 6.915, 18.966], [2.295, 10.244, 22.8], [3.819, 1.672, 20.265], [8.958, 4.99, 22.321], [11.355, 6.741, 24.327], [2.732, 6.822, 16.647], [8.913, 6.745, 24.276], [5.144, 8.186, 14.998], [7.548, 3.238, 22.801], [9.214, 1.481, 20.214], [2.298, 3.245, 22.802], [5.633, 8.765, 19.594], [7.714, 6.73, 20.711], [8.959, 1.494, 22.32], [7.854, 10.224, 20.566], [8.916, 3.242, 24.278], [3.485, 5.048, 20.236], [4.957, 8.487, 23.899], [10.208, 8.491, 23.904], [8.942, 4.931, 20.19], [7.544, 6.738, 22.802], [10.211, 4.991, 23.905], [3.663, 6.743, 24.269], [4.962, 1.488, 23.902], [4.838, 3.499, 19.998], [9.218, 4.349, 16.133], [7.546, 10.24, 22.801], [1.179, 8.493, 22.514], [2.768, 10.242, 20.582], [7.742, 3.169, 20.713], [10.388, 10.224, 20.458], [2.203, 4.839, 14.304], [10.211, 1.493, 23.905], [3.792, 8.357, 20.192], [1.181, 1.497, 22.515], [3.708, 4.988, 22.316], [2.293, 6.742, 22.798], [10.618, 8.908, 12.602], [4.809, 6.451, 19.786], [1.179, 4.992, 22.512], [6.078, 6.277, 15.297], [3.807, 8.266, 16.561], [10.175, 4.442, 17.917], [2.691, 9.32, 15.373], [6.508, 9.735, 15.422], [3.042, 8.864, 18.376], [9.024, 8.638, 13.863], [1.808, 0.337, 11.92], [3.902, 1.496, 16.68], [1.275, 0.136, 16.884], [5.495, 2.759, 17.254], [9.528, 1.788, 14.034], [5.174, 9.942, 16.994], [2.522, 3.461, 16.626], [7.502, 5.332, 16.044], [10.776, 8.588, 18.612], [5.706, 2.684, 12.775], [7.636, 7.973, 15.113], [0.83, 6.55, 17.84], [5.59, 7.101, 17.174], [0.46, 6.362, 13.021], [8.806, 2.532, 15.933], [8.159, 10.275, 14.007], [5.505, 0.766, 14.67]]}, "run_times": ["melt and quench of 2 cells with the learned potential PET-MAD, 64 runs (168 atoms): 2,176 to 6,065 s each on 4 vCPUs (AMD EPYC, Intel Xeon).", "r²SCAN relaxation in VASP, 128 runs (168 atoms): 936 to 8,833 s each on 16 vCPUs (AMD EPYC, Intel Xeon).", "HSE06 single point in VASP, 4 runs (168 atoms): 1,689 to 2,091 s each on 16 vCPUs (AMD EPYC)."]}